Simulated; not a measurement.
{"formula": "BaSrInNbO6", "space_group": "F-43m", "property": "Seebeck coefficient against doping and temperature", "of": {"carriers": "electrons"}, "method": {"name": "Boltzmann equation at a constant relaxation time, on r²SCAN's bands with spin–orbit coupling", "program": "The DFT code and BoltzTraP2 26.3.1", "known_error": "In our only tests with gaps over 1 eV in r²SCAN, on three oxides and TiCoSb, whose gaps reach 2.2 eV, it fell short of all 14 measured coefficients, typically by a third."}, "notes": ["BoltzTraP2 interpolated the bands from 68 k-points that symmetry leaves distinct, and misses further points near the edges by about 1 meV.", "Each mass is that of one parabolic band with as many electrons and the same conductivity or Seebeck coefficient.", "While one sign of carrier conducts, the coefficient depends on how the relaxation time changes with energy, and not on its length. The second set of values has scattering in proportion to the density of states, which in doped crystals missed measurements by more, nearly always falling short, and sometimes had the wrong sign.", "Doping only moves the Fermi level in the static crystal's bands, which is crude at 10²¹ per cm³. Phonon drag and polarons are left out, and whether the crystal can be so doped or so heated isn't calculated.", "The remaining notes are on the crystal's structure and ground state.", "In a wide-gap oxide of Ti, V, Nb, Ta, Mo or W, the gap in r²SCAN is typically 0 to 15% below the measured edge of absorption, by our tests."], "caution": "Some of these results are doubtful; see the notes after them.", "values": {"net_doping_per_cm3": [1e+18, 1e+19, 1e+20, 1e+21], "seebeck_coefficient_microvolt_per_K": {"300 K": [-759, -561, -364, -175], "600 K": [-827, -628, -430, -233], "900 K": [-865, -666, -468, -270]}, "seebeck_coefficient_with_scattering_by_density_of_states_microvolt_per_K": {"300 K": [-701, -503, -307, -131], "600 K": [-789, -591, -393, -201], "900 K": [-844, -645, -447, -253]}, "conductivity_over_relaxation_time_1e18_per_ohm_m_s": {"300 K": [0.0099, 0.099, 0.98, 9.3], "600 K": [0.0077, 0.077, 0.77, 7.3], "900 K": [0.0062, 0.062, 0.62, 5.9]}, "fermi_level_above_the_conduction_band_bottom_eV": {"300 K": [-0.17, -0.1, -0.04, 0.03], "600 K": [-0.39, -0.27, -0.15, -0.02], "900 K": [-0.63, -0.45, -0.27, -0.09]}, "conductivity_mass_in_electron_masses": {"300 K": [2.9, 2.9, 2.9, 3.0], "600 K": [3.7, 3.7, 3.7, 3.9], "900 K": [4.5, 4.5, 4.6, 4.7]}, "seebeck_mass_in_electron_masses": {"300 K": [7.8, 7.8, 7.8, 7.7], "600 K": [6.6, 6.6, 6.6, 6.4], "900 K": [5.9, 5.9, 5.9, 5.8]}, "highest_power_factor_over_relaxation_time_1e10_W_per_m_K2_s": {"300 K": 29, "600 K": 40, "900 K": 43}, "doping_at_that_power_factor_per_cm3": {"300 K": 1e+21, "600 K": 1e+21, "900 K": 1e+21}, "seebeck_coefficient_at_that_power_factor_microvolt_per_K": {"300 K": -175, "600 K": -233, "900 K": -270}, "gap_of_these_bands_eV": 4.09}, "structure": {"cell": {"a": 8.243}, "sites": [["Ba", "4a", 0, 0, 0], ["Sr", "4b", 0.5, 0.5, 0.5], ["In", "4c", 0.25, 0.25, 0.25], ["Nb", "4d", 0.75, 0.75, 0.75], ["O", "24g", 0.5096, 0.25, 0.25]], "relaxed_in": "r²SCAN", "starting_structure": "a calculated one from the Materials Project"}, "ground_state": {"method": "r²SCAN", "program": "dft", "energy_above_hull_meV_per_atom": 23, "magnetic_order": "none"}, "notes_on_the_results": {"notes": ["The bands have a gap of 4.09 eV, against a gap of 4.10 eV without spin–orbit coupling.", "Within 0.3 eV of their bottom, the conduction bands have minima at X (3 valleys), at Γ (one valley, 0.05 eV higher) and at Γ (one valley, 0.15 eV higher). Valleys with a barrier of under 15 meV between them count as one.", "The highest power factor is sought among the dopings of 10¹⁷ to 10²¹ per cm³ that give the coefficient the carriers' own sign, and leave the Fermi level within 0.5 eV of the gap. At 300, 600 and 900 K it is still rising at one of those limits."]}, "run_times": {"this_property": ["r²SCAN+SOC single point with band energies (10 atoms, 4×4×4 k-mesh, bands at 20 k-points): 22 s on 4 vCPUs (Intel Xeon).", "r²SCAN+SOC single point with band energies (10 atoms, 4×4×4 k-mesh, bands at 72 k-points): 16 s on 16 vCPUs (AMD EPYC).", "BoltzTraP2, band interpolation and Boltzmann transport (10 atoms, 26 bands, 68 irreducible k-points): 9 s on 4 vCPUs (AMD EPYC).", "BoltzTraP2, band interpolation and search for valleys (10 atoms, 26 bands, 68 irreducible k-points): 3 s on 4 vCPUs (AMD EPYC).", "Together these used 6.5 vCPU-minutes."]}}